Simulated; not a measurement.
{"formula": "LaIr", "space_group": "Pnma", "property": "orbital make-up of the electronic states", "method": {"name": "r²SCAN, with Löwdin's projections of the states", "program": "our DFT code", "known_error": "In our tests on 61 crystals, our DFT code and VASP agreed within 0.05 eV on a centre and 1 point on a share nine times in ten, but another choice of orbitals often changes a share by 10 to 60% of itself, and typically moves a centre by 0.1 eV, or by 0.3 for an early metal's d and 0.7 for a metal's p."}, "notes": ["Our DFT code projects the states on free atoms' orbitals, made orthogonal by Löwdin's method, and our own script averages over energy, so counts and shares are approximate.", "A shell's centre is the mean energy of the middle 80% of its filled states, over all its element's atoms, and its marks are the means around their 10% and 90% points. Its count includes its share of the bonds, so a formally empty shell has one too.", "Energies are from the Fermi level, and states are counted down to −12 eV, or −17 for La 5d. A shell may have gaps between its marks, so its centre is a mean and needn't be a level. Weight in a distant band can pull a mark far out, and the centre too.", "Densities of states are of both spins, and are converged to about 5%, except beside narrow peaks and in dips. Those at the Fermi level are averaged over about 0.1 eV, so beside a steep edge they take in its tail.", "The rest of the states lies in shells that aren't named, such as most elements' outer s, or in no orbital, as between the atoms. Most metals' empty p shells aren't projected on, so their neighbours' counts and shares take in part of that weight.", "The d shell of La is wide enough to take in part of the neighbours' states, so its weight in the filled states and at the Fermi level can be too high.", "The f shell of La is empty in the free atom, so its count is mixed in from other states, and its weight in the filled states and at the Fermi level depends much on the projection.", "These states are calculated without spin–orbit coupling, which would split Ir 5d."], "values": {"filled_shells": {"La 5d": {"electrons_per_atom": 2.1, "centre_eV": -2.24, "lower_mark_eV": -4.6, "upper_mark_eV": -0.6}, "La 4f": {"electrons_per_atom": 0.2, "centre_eV": -1.49, "lower_mark_eV": -3.1, "upper_mark_eV": -0.5}, "Ir 5d": {"electrons_per_atom": 8.1, "centre_eV": -1.95, "lower_mark_eV": -3.3, "upper_mark_eV": -0.6}}, "states_at_the_fermi_level_per_eV_per_atom": 0.29, "mean_states_per_eV_per_atom_in_ranges_from_the_fermi_level": {"−1.5 to 0 eV": 1.49, "−0.3 to 0 eV": 0.41, "0 to 0.3 eV": 0.21, "0 to 1.5 eV": 0.61}, "shares_at_the_fermi_level_percent": {"Ir 5d": 43, "La 5d": 28, "La 4f": 5, "the rest": 24}, "states_at_the_fermi_level_per_eV_per_atom_of_its_element": {"La 5d": 0.16, "La 4f": 0.027, "Ir 5d": 0.25}}, "structure": {"cell": {"a": 7.74, "b": 4.209, "c": 5.896}, "sites": [["La", "4c", 0.1775, 0.25, 0.1379], ["Ir", "4c", 0.0519, 0.25, 0.6436]], "relaxed_in": "r²SCAN", "starting_structure": "a calculated one from the Alexandria database"}, "ground_state": {"method": "r²SCAN", "program": "our DFT code", "energy_above_hull_meV_per_atom": 81, "magnetic_order": "none"}, "notes_on_the_results": {"notes": ["Within 1.5 eV of the Fermi level the density of states, per eV and atom and averaged over about 0.1 eV, is highest (2.24) at −1.30 eV. It stays above half of that from −1.58 to −0.38 eV, which reaches beyond those 1.5 eV. Within 1.5 eV of the Fermi level it is lowest (0.19) at +0.15 eV.", "The remaining notes are on the crystal's structure and ground state.", "The crystal lies 81 meV per atom above another structure of this formula, one from Alexandria in space group P6_3/mmc."]}, "run_times": {"this_property": ["Our DFT code, r²SCAN single point with density of states (8 atoms, 270 k-points, 1,584-point k-mesh for the density of states): 58 s on 16 vCPUs (Intel Xeon)."]}}